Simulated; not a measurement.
{"formula": "C7H6O4", "space_group": "P-1", "property": "band gap", "method": {"name": "HSE06, without phonons or spin–orbit coupling, but for the values that name the coupling", "program": "dft", "known_error": ""}, "notes": ["Coordinates of k are in the reciprocal axes of the conventional cell."], "values": {"band_gap_eV": 3.36, "gap_type": "direct", "valence_top_at": "zone-boundary point k = (0.5, 0, 0.5)", "conduction_bottom_at": "zone-boundary point k = (0.5, 0, 0.5)", "least_direct_gap_eV": 3.36, "band_gap_with_spin_orbit_eV": 3.36}, "structure": {"cell": {"a": 8.225, "b": 9.299, "c": 9.778, "alpha": 67.27, "beta": 68.44, "gamma": 65.69}, "sites": [["C", "2i", 0.0147, 0.1972, 0.4669], ["C", "2i", 0.045, 0.6354, 0.6092], ["C", "2i", 0.0458, 0.1473, 0.0784], ["C", "2i", 0.0717, 0.46, 0.3424], ["C", "2i", 0.1313, 0.2616, 0.0433], ["C", "2i", 0.1279, 0.9829, 0.1487], ["C", "2i", 0.1869, 0.1252, 0.4961], ["C", "2i", 0.2278, 0.5561, 0.6389], ["C", "2i", 0.247, 0.3842, 0.3711], ["C", "2i", 0.2935, 0.934, 0.1855], ["C", "2i", 0.2995, 0.2145, 0.0795], ["C", "2i", 0.3035, 0.2192, 0.4482], ["C", "2i", 0.3807, 0.0492, 0.1535], ["C", "2i", 0.391, 0.3347, 0.0419], ["H", "2i", 0.0788, 0.8726, 0.495], ["H", "2i", 0.084, 0.8153, 0.9498], ["H", "2i", 0.1039, 0.3444, 0.7332], ["H", "2i", 0.0707, 0.3885, -0.0139], ["H", "2i", 0.0647, 0.89, 0.1765], ["H", "2i", 0.2311, -0.0038, 0.5574], ["H", "2i", 0.3056, 0.5927, 0.2907], ["H", "2i", 0.3708, 0.564, 0.96], ["H", "2i", 0.4406, 0.5952, 0.6343], ["H", "2i", 0.4382, 0.1655, 0.4721], ["H", "2i", 0.4155, 0.9127, 0.8407], ["H", "2i", 0.491, 0.746, 0.2678], ["O", "2i", 0.0265, 0.6209, 0.2692], ["O", "2i", 0.2907, 0.4049, 0.6898], ["O", "2i", 0.303, 0.4869, 0.9782], ["O", "2i", 0.3199, 0.6566, 0.6072], ["O", "2i", 0.3638, 0.4735, 0.3215], ["O", "2i", 0.369, 0.773, 0.2532], ["O", "2i", 0.4614, 0.007, 0.8037], ["O", "2i", 0.4565, 0.7043, 0.9315]], "relaxed_in": "r²SCAN+rVV10", "starting_structure": "a measured one from the Crystallography Open Database"}, "ground_state": {"method": "r²SCAN+rVV10", "program": "dft", "energy_above_hull_meV_per_atom": 173, "band_gap_eV": 2.59, "magnetic_order": "none"}, "notes_on_the_results": {"notes": ["Spin–orbit coupling doesn't change the gap in r²SCAN on this structure, and so is taken not to change HSE06's.", "The remaining notes are on the crystal's structure and ground state.", "Its volume ends 8% smaller than in the measured structure from which it began. The calculation leaves out thermal and zero-point expansion."]}, "run_times": {"this_property": ["HSE06 single point with band energies (68 atoms, 18 k-points, bands at 6 k-points): 84 s on 32 vCPUs (Intel Xeon).", "r²SCAN single point, 2 runs (68 atoms): 15 s (3×3×3 k-mesh) and 18 s (80 k-points) on 16 vCPUs.", "r²SCAN single point with band energies, 3 runs (68 atoms, 3×3×3 k-mesh): from 12 s (bands at 24 k-points) to 22 s (bands at 97 k-points) on 16 vCPUs (AMD EPYC), summing to 47 s.", "r²SCAN+SOC single point with band energies (68 atoms, 3×3×3 k-mesh, with a search for the band edges over many further k-points): 45 s on 16 vCPUs (Intel Xeon).", "Together these used 78 vCPU-minutes.", "Of these, the runs added for a study of the band edges with spin–orbit coupling (methods run: r²SCAN, r²SCAN+SOC) used 33 vCPU-minutes.", "A calculation may also rest on runs that weren't added for it."]}}